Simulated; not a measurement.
{"formula": "KV2Br6", "space_group": "C2/m", "property": "magnetic moments under pressure", "method": {"name": "r²SCAN+U+rVV10 (U = 1 eV on V), from cells of slightly less and more volume with the shape and atoms relaxed, at 0 K", "program": "dft", "known_error": "In our tests of r²SCAN on three strongly magnetic metals, the net moment's fall with pressure was within 12% of the measured one in two of them, but three times too small in YFe₂, and in 29 crystals whose d ln m/d ln V was 1 or more, another meta-GGA found no magnetic order in half, and typically differed by a factor of two in the rest."}, "notes": ["The remaining notes are on the crystal's structure and ground state.", "r²SCAN+U+rVV10 can choose the wrong magnetic order, or give one to a crystal that really has none.", "With a U, an order of the d orbitals can distort a crystal far more than it really does."], "caution": "The crystal's structure or ground state is in some doubt; see the notes after the results.", "structure": {"cell": {"a": 6.698, "b": 11.612, "c": 7.047, "beta": 90.55}, "sites": [["K", "2a", 0, 0, 0], ["V", "4h", 0, 0.3328, 0.5], ["Br", "4i", 0.3745, 0, 0.287], ["Br", "8j", 0.1845, 0.1836, 0.7093]], "relaxed_in": "r²SCAN+U+rVV10 (U = 1 eV on V)", "starting_structure": "a calculated one from the Alexandria database"}, "values": {"log_moment_slope_with_log_volume": 0.03, "hydrostatic_bulk_modulus_GPa": 17.0}, "ground_state": {"method": "r²SCAN+U+rVV10", "program": "dft", "energy_above_hull_meV_per_atom": 25, "magnetic_order": "ferromagnetic", "kind_of_order_is_decided_in_this_method": false}, "notes_on_the_results": {"notes": ["With 2% less and more volume (steps of 0.02 in ln V), and the shape and atoms relaxed, in the same magnetic order, the pressure changes by +0.36 and −0.32 GPa, which is a bulk modulus of 17.0 GPa. Each 1% of volume changes a by 0.05%, b by 0.07% and c by 0.88%, and the angles too.", "The integral of the spin density's size, which is 0.61 μB per atom, changes by −0.07% when squeezed and by +0.07% when stretched, so d ln m/d ln V is 0.03. The net moment doesn't change.", "The remaining notes are on the crystal's structure and ground state.", "The crystal's structure is within 0.1 Å of space group P-31m.", "The crystal's relaxation began in space group P-31m with 9 atoms in the primitive cell, and didn't keep that symmetry.", "The magnetic order is undecided, since the lowest states are too close to rank with confidence.", "The crystal comes out as a metal with its U, which suits insulators: a U favours moments, and an order of charges or orbitals that would open a gap can be missed."]}, "run_times": {"this_property": ["r²SCAN+U+rVV10 relaxation in a fixed cell, 7 runs (9 atoms, 300 k-points, spin-polarised): from 12 s (1 step) to 61 s (4 steps) on 16 vCPUs, summing to 3.3 min."]}}